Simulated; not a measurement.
{"formula": "La2ZnNiO6", "space_group": "C2/m", "property": "refractive index and optical absorption", "method": {"name": "r²SCAN+U by independent particles, moved to HSE06's gap, without excitons, local fields, phonons or spin–orbit coupling", "program": "dft"}, "notes": ["r²SCAN+U misplaces the f levels of La, so the transitions from or to them are unreliable.", "The onsets share the error of HSE06's gap. In our tests on eight compounds of Cr, Fe, Co or Ni without moments, HSE06's gap was always wider than the measured one, by 0.5 to 2.3 eV, about as much as it lay above plain r²SCAN's.", "Coordinates of k are in the reciprocal axes of the conventional cell.", "The remaining notes are on the crystal's structure and ground state.", "In a compound of low-spin Fe, Co or Ni without moments, the gap in r²SCAN+U can be too wide as well as too narrow."], "caution": "Some of these results are doubtful; see the notes after them.", "values": {"refractive_index_at_long_wavelengths": 2.64, "electronic_permittivity": 6.99, "refractive_index_at_589_nm": 3.0, "refractive_index_at_589_nm_by_polarisation": {"at 48° from a": 2.96, "along b": 2.99, "at 13° from c": 3.04}, "birefringence_at_long_wavelengths": 0.059, "birefringence_at_589_nm": 0.088, "abbe_number": null, "onset_of_direct_absorption_at_1_per_μm_eV": 2.74, "onset_above_band_gap_eV": 0.68, "onset_of_direct_absorption_at_10_per_μm_eV": 2.9, "direct_absorption_at_589_nm_per_μm": 0, "efficiency_of_an_ideal_solar_cell_0.5_μm_thick_by_direct_absorption_percent": 5.9}, "structure": {"cell": {"a": 9.423, "b": 5.426, "c": 5.522, "beta": 125.44}, "sites": [["La", "4i", 0.2491, 0, 0.7453], ["Zn", "2a", 0, 0, 0], ["Ni", "2d", 0, 0.5, 0.5], ["O", "4i", 0.2601, 0, 0.1945], ["O", "8j", 0.0357, 0.2581, 0.2974]], "relaxed_in": "r²SCAN+U (U = 2.4 eV on Ni)", "starting_structure": "a calculated one from the Alexandria database"}, "ground_state": {"method": "r²SCAN+U", "program": "dft", "energy_above_hull_meV_per_atom": 2, "magnetic_order": "none"}, "notes_on_the_results": {"notes": ["The shift to HSE06's gap, of 1.06 eV, is probably set by d or f levels. It would then be false for the other transitions, and this spectrum far from the real one.", "Every transition is moved up by 1.06 eV, which makes the least direct gap 2.60 eV, as in HSE06. The band gap in HSE06 is 2.06 eV, and without phonons nothing is absorbed between the two.", "The transition across r²SCAN+U's least direct gap, at the zone-boundary point k = (1, 0, 0), is forbidden or nearly so: its Kane energy 2|p|²/m is under 0.01 eV. The first transition at that point whose mean Kane energy is 1 eV or more lies 2.72 eV higher.", "Some polarisation reaches 1 per μm at 2.73 eV, and at 2.82 eV all of them do, a spread of 0.09 eV. The first polarisation lies at 27° from c and the last at 51° from a, 78° apart.", "Up to 10 eV, the mean ε₂, smoothed by 0.1 eV, has peaks of 17 at 3.2 eV, 3.1 at 5.0 eV, 4.2 at 7.4 eV and 6.7 at 9.3 eV.", "The mean index rises by 0.4739 from 656 to 486 nm, for an Abbe number of 4.2, which doesn't count, since the crystal absorbs at or near those wavelengths.", "Sunlight (AM1.5G) offers 13.3 mA/cm² above the band gap of 2.06 eV, of which a film 500 nm thick on a mirror, with no reflection at its front, absorbs 3.7 by direct transitions. With only the radiative loss of a perfect absorber with that gap, a film's efficiency would be 5.9%. With so indirect a gap a real film also absorbs with a phonon's help, as silicon does, and could be far more efficient.", "If this gap lies between the filled and the empty d levels of Ni, HSE06 may overstate it, since in pyrite it sets such levels over 1 eV farther apart than GW does (Zhang and Jiang, 2021, Front. Chem. 9, 747972). The onsets would then be too high, and the index too low."], "on_the_method": {"known_error": "In our test on pyrite, in which so large a shift was set by d levels, this method put the edge of absorption over 1 eV too high."}}, "run_times": {"this_property": ["HSE06 single point with band energies (10 atoms, 5×5×5 k-mesh, bands at 6 k-points): 22 s on 16 vCPUs (AMD EPYC).", "r²SCAN+U single point with independent-particle optics (10 atoms, 7×7×7 k-mesh, 101 bands, k·p interpolation between the k-points): 84 s on 4 vCPUs (AMD EPYC).", "r²SCAN+U single point with independent-particle optics (10 atoms, 7×7×7 k-mesh, 1 k-point for the optics, 44 empty bands): 43 s on 4 vCPUs (AMD EPYC).", "Together these used 14 vCPU-minutes."]}}